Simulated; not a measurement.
{"formula": "RbPbGaSe3", "space_group": "Cmcm", "property": "orbital make-up of the electronic states", "method": {"name": "r²SCAN+rVV10, with Löwdin's projections of the states", "program": "our DFT code", "known_error": "In our tests on 61 crystals, our DFT code and VASP agreed within 0.05 eV on a centre and 1 point on a share nine times in ten, but another choice of orbitals often changes a share by 10 to 60% of itself, and typically moves a centre by 0.1 eV, or by 0.3 for an early metal's d and 0.7 for a metal's p."}, "notes": ["Our DFT code projects the states on free atoms' orbitals, made orthogonal by Löwdin's method, and our own script averages over energy, so counts and shares are approximate.", "A shell's centre is the mean energy of the middle 80% of its filled states, over all its element's atoms, and its marks are the means around their 10% and 90% points. Its count includes its share of the bonds, so a formally empty shell has one too.", "Energies are from the valence-band top, and states are counted down to −17 eV. A shell may have gaps between its marks, so its centre is a mean and needn't be a level. Weight in a distant band can pull a mark far out, and the centre too.", "The shares of the highest filled and the lowest empty state are means over any states that are degenerate with them. Those within 0.3 eV can differ, since a flatter band nearby can outweigh that state.", "The rest of the states lies in shells that aren't named, such as most elements' outer s, or in no orbital, as between the atoms. Most metals' empty p shells aren't projected on, so their neighbours' counts and shares take in part of that weight.", "These states are calculated without spin–orbit coupling, which would split Pb 6p, Rb 4p and Se 4p."], "caution": "The crystal's structure or ground state is in some doubt; see the notes after the results.", "structure": {"cell": {"a": 4.162, "b": 15.09, "c": 11.758}, "sites": [["Rb", "4c", 0, 0.2659, 0.25], ["Pb", "4a", 0, 0, 0], ["Ga", "4c", 0, 0.5519, 0.25], ["Se", "4c", 0, 0.9501, 0.25], ["Se", "8f", 0, 0.3653, 0.5793]], "relaxed_in": "r²SCAN+rVV10", "starting_structure": "a calculated one from the Open Quantum Materials Database"}, "values": {"filled_shells": {"Rb 4p": {"electrons_per_atom": 6.0, "centre_eV": -11.18, "lower_mark_eV": -11.3, "upper_mark_eV": -11.1}, "Pb 6s": {"electrons_per_atom": 2.0, "centre_eV": -7.08, "lower_mark_eV": -9.0, "upper_mark_eV": -1.0}, "Pb 6p": {"electrons_per_atom": 1.5, "centre_eV": null, "lower_mark_eV": null, "upper_mark_eV": -1.7}, "Ga 4s": {"electrons_per_atom": 1.1, "centre_eV": -7.29, "lower_mark_eV": -13.5, "upper_mark_eV": -5.5}, "Ga 4p": {"electrons_per_atom": 1.7, "centre_eV": null, "lower_mark_eV": null, "upper_mark_eV": -2.3}, "Se 4p": {"electrons_per_atom": 4.7, "centre_eV": -2.38, "lower_mark_eV": -5.2, "upper_mark_eV": -0.9}}, "shares_within_0.3_eV_of_the_valence_band_top_percent": {"Se 4p": 77, "Pb 6s": 18, "Pb 6p": 1, "Ga 4p": 1, "the rest": 2}, "shares_within_0.3_eV_of_the_conduction_band_bottom_percent": {"Ga 4s": 28, "Se 4p": 26, "Ga 4p": 18, "Pb 6p": 5, "the rest": 22}, "shares_of_the_highest_filled_state_percent": {"Se 4p": 78, "Pb 6s": 19, "Ga 4p": 1, "the rest": 1}, "shares_of_the_lowest_empty_state_percent": {"Ga 4s": 26, "Se 4p": 23, "Ga 4p": 16, "the rest": 35}}, "ground_state": {"method": "r²SCAN+rVV10", "program": "our DFT code", "energy_above_hull_meV_per_atom": 74, "magnetic_order": "none"}, "notes_on_the_results": {"notes": ["Part of Pb 6p lies far down, among the s bands, which pull its lower mark down to −12.4 eV, and can pull its centre too, which comes out at −3.89 eV, so neither is given as a value.", "Part of Ga 4p lies far down, among the s bands, which pull its lower mark down to −13.0 eV, and can pull its centre too, which comes out at −6.10 eV, so neither is given as a value.", "The highest energy at which Rb 4p holds most of the states is −11.07 eV, and the next band begins 2.70 eV above that.", "The remaining notes are on the crystal's structure and ground state.", "Spin–orbit coupling narrows the gap in r²SCAN+rVV10 little, if at all. In our tests on such compounds of Pb, Bi or Po, that gap was typically 20 to 30% narrower than HSE06's, which may itself be too wide."]}, "run_times": {"this_property": ["Our DFT code, r²SCAN+rVV10 single point with density of states (12 atoms, 147 k-points, 980-point k-mesh for the density of states): 77 s on 16 vCPUs (Intel Xeon)."]}}